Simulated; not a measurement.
{"material": "NbRh on GaN(0001)", "family": "contacts to nitride semiconductors", "design": {"semiconductor": "GaN", "face": "(0001)", "contact": "NbRh"}, "name": "NbRh on GaN(0001)", "semiconductor": "GaN", "semiconductor_face": "(0001)", "contact": "NbRh", "contact_structure": "relaxed from COD 2310202", "contact_space_group": "P4/mmm", "spin": "none, so any magnetic order is left out", "terminating_element": null, "segregated_element": null, "method": "Periodic cells of alternating semiconductor and contact, each with two interfaces and its own orientation of the contact, which takes the strain. The learned potential PET-MAD chose each cell's endings and arrangement. Our DFT code then relaxed all but the semiconductor's middle in r²SCAN (PAW, 480 eV). A barrier joins r²SCAN's Fermi level to the bulk's HSE06 band edges through the electrostatic potential in that middle, with spin–orbit coupling in the valence edge. It is the named face's, and the interface energy is the mean of that face's and the opposite one's. The interface energy is against the bulk semiconductor and the strained contact, whose strain energy is the learned potential's, at the chemical potentials given, which are in the middle of any range that is left free, and against the pure element for any added atoms. That with no reservoir has each cell at the potentials that favour it least, of those that the two crystals allow. A relaxation has settled once its forces are under 0.12 eV/Å and the next step promises under 0.03 eV, or once they are under 0.35 eV/Å and two steps have gained under 0.03 eV.", "check_against_measurements": {"summary": "This method failed its comparison with measurements on such contacts. Against published electron barriers of 13 contacts on GaN and AlN, it was 1.16 eV off (root mean square), though studies of n-type and p-type layers differ by more than that among themselves. Within one study, the difference between two contacts was 1.00 eV off, which is worse than the 0.42 eV of predicting none. AlGaN₂, BN, most compounds and interface energies are unchecked. That comparison came before the search was made to favour stoichiometric faces, and a rerun of most of its cases was still worse than predicting none. The calculated gaps of GaN and AlN are 3.15 and 5.61 eV, against a measured 3.43 (Liu et al., MRS Proceedings) and 6.02 (Physical Review B 82, 075208, 2010). So these values are this method's, and aren't known to be a real contact's.", "properties": {}}, "notes": ["on this polar face the barrier is rough, as the potential's slope in the semiconductor's middle is followed in a straight line to the face", "every interface is clean and at 0 K; the search lets the outer 3 to 4 Å of each crystal mix, which for a reactive metal can take up most or all of the contact, as that may be only 11 Å thick", "the search is short and can miss the lowest arrangement, and the barriers have no image lowering or band bending", "the k-mesh is shifted to leave out the zone's centre, so states at a band's very edge aren't sampled; a negative barrier means that the Fermi level lies in the band, and its size is rough", "VASP supplied the band edges' small steps from the k-mesh to the true extrema, and the spin–orbit shift", "in choosing the cells, any more or less N than a stoichiometric face has was priced at whichever end of the semiconductor's range of chemical potentials favours it least", "the search could add or remove outer atoms, so the element that meets the contact needn't be the one that usually ends this face"], "caution": "Some of these results are doubtful; see the notes after them.", "electron_barrier_eV": 0.75, "hole_barrier_eV": 2.4, "hse06_band_gap_eV": 3.15, "interface_energy_J_per_m2": 0.52, "interface_energy_with_no_reservoir_J_per_m2": 1.5, "values_are": "means over the cells", "cells_without_a_result": 0, "barrier_standard_error_eV": 0.14, "barrier_standard_error_is": "from the 0.27 eV by which such a contact's cells usually scatter", "chemical_potentials_against_the_elements_eV": {"Ga": -0.65, "N": -0.65, "Nb": -0.45, "Rh": -0.45}, "cells": [{"contact_face": "(100)", "contact_strains_percent": [-3.1, -3.4], "area_angstrom2": 61.6, "formula": "Ga57N64Nb31Rh24", "electron_barrier_eV": 0.56, "hole_barrier_eV": 2.6, "interface_energy_J_per_m2": 0.28, "rough_electron_barrier_at_the_opposite_face_eV": 0.7, "k_mesh": [6, 2, 1], "largest_force_eV_per_angstrom": 0.04, "relaxation_settled": true, "thickest_mixed_layer_angstrom": 0.3, "contact_atoms": 55, "contact_atoms_over_3.6_angstrom_from_the_semiconductors": 31, "structure_from_the_learned_potential": {"lattice_angstrom": [[-4.783, -2.761, 0.0], [3.188, -11.045, 0.0], [-3.116, 1.657, 36.616]], "species": ["Nb", "Nb", "Nb", "Nb", "Nb", "Nb", "Rh", "Rh", "Rh", "Rh", "Rh", "Rh", "Nb", "Nb", "Nb", "N", "Nb", "Nb", "Nb", "Ga", "N", "N", "N", "N", "N", "N", "N", "Ga", "Ga", "Ga", "Ga", "Ga", "Ga", "Ga", "N", "N", "N", "N", "N", "N", "N", "Ga", "Ga", "Ga", "Ga", "Ga", "Ga", "Ga", "N", "N", "N", "N", "N", "N", "N", "Ga", "Ga", "Ga", "Ga", "Ga", "Ga", "Ga", "N", "N", "N", "N", "N", "N", "N", "Ga", "Ga", "Ga", "Ga", "Ga", "Ga", "Ga", "N", "N", "N", "N", "N", "N", "N", "Ga", "Ga", "Ga", "Ga", "Ga", "Ga", "Ga", "N", "N", "N", "N", "N", "N", "N", "Ga", "Ga", "Ga", "Ga", "Ga", "Ga", "Ga", "N", "N", "N", "N", "N", "N", "N", "Ga", "Ga", "Ga", "Ga", "Ga", "Ga", "Ga", "N", "N", "N", "N", "N", "N", "N", "Ga", "Ga", "Ga", "Ga", "Ga", "Ga", "Ga", "N", "N", "N", "N", "N", "N", "N", "Nb", "Nb", "Nb", "Nb", "Nb", "Nb", "Nb", "Rh", "Rh", "Rh", "Rh", "Rh", "Rh", "Nb", "Nb", "Nb", "Nb", "Nb", "Nb", "Rh", "Rh", "Rh", "Rh", "Rh", "Rh", "Nb", "Nb", "Nb", "Nb", "Nb", "Nb", "Rh", "Rh", "Rh", "Rh", "Rh", "Rh"], "cartesian_positions_angstrom": [[-1.776, -2.532, -16.474], [1.962, -8.991, -16.11], [-4.154, -3.944, -16.446], [-0.436, -10.33, -16.074], [0.073, -5.66, -15.745], [-2.332, -7.046, -15.445], [-2.165, -4.494, -14.734], [1.733, -11.459, -14.864], [-0.641, -12.806, -14.892], [0.12, -3.085, -14.584], [-2.402, -9.548, -14.37], [0.058, -8.131, -14.348], [-0.09, -5.48, -12.843], [2.13, -8.798, -12.759], [0.068, -10.715, -12.903], [-0.603, -12.617, -12.856], [-1.906, -2.673, -12.742], [-0.022, -0.526, -12.71], [-3.077, -5.514, -12.573], [-1.702, -7.944, -12.624], [1.664, -8.303, -10.803], [0.019, -5.538, -10.763], [-1.645, -2.749, -10.684], [-1.561, -8.268, -10.667], [0.003, -10.986, -10.73], [-0.038, -0.036, -10.642], [-3.193, -5.538, -10.556], [1.641, -6.459, -10.105], [-0.042, -3.697, -10.052], [0.037, -9.176, -10.073], [-1.533, -11.979, -10.034], [-1.557, -6.46, -10.007], [1.546, -11.938, -10.027], [-3.218, -3.677, -9.99], [1.602, -6.448, -8.151], [-0.014, -3.692, -8.118], [0.02, -9.193, -8.127], [-1.585, -11.96, -8.107], [-1.579, -6.442, -8.087], [1.582, -11.966, -8.094], [-3.194, -3.678, -8.073], [-3.191, -5.53, -7.456], [-1.585, -8.292, -7.464], [0.017, -5.528, -7.452], [1.602, -8.275, -7.459], [0.001, -11.029, -7.446], [-1.596, -2.76, -7.438], [3.178, -11.039, -7.442], [0.0, -11.039, -5.51], [-1.594, -8.287, -5.522], [-3.188, -5.526, -5.515], [1.597, -8.281, -5.519], [0.007, -5.523, -5.514], [-1.592, -2.762, -5.504], [-0.003, 0.004, -5.507], [-1.593, -11.961, -4.86], [1.599, -6.443, -4.86], [0.003, -3.682, -4.859], [0.002, -9.199, -4.862], [-1.591, -6.444, -4.866], [-3.19, -3.684, -4.862], [1.594, -11.964, -4.859], [-1.594, -11.965, -2.917], [1.594, -6.443, -2.917], [0.0, -3.682, -2.917], [0.0, -9.204, -2.917], [-1.594, -6.443, -2.917], [-3.188, -3.682, -2.917], [1.594, -11.965, -2.917], [0.0, -11.045, -2.277], [-1.594, -8.284, -2.277], [-3.188, -5.522, -2.277], [1.594, -8.284, -2.277], [0.0, -5.522, -2.277], [-1.594, -2.761, -2.277], [0.0, 0.0, -2.277], [0.0, -11.045, -0.32], [-1.594, -8.284, -0.32], [-3.188, -5.522, -0.32], [1.594, -8.284, -0.32], [0.0, -5.522, -0.32], [-1.594, -2.761, -0.32], [0.0, 0.0, -0.32], [-1.594, -11.965, 0.32], [1.594, -6.443, 0.32], [0.0, -3.682, 0.32], [0.0, -9.204, 0.32], [-1.594, -6.443, 0.32], [-3.188, -3.682, 0.32], [1.594, -11.965, 0.32], [-1.594, -11.965, 2.277], [1.594, -6.443, 2.277], [0.0, -3.682, 2.277], [0.0, -9.204, 2.277], [-1.594, -6.443, 2.277], [-3.188, -3.682, 2.277], [1.594, -11.965, 2.277], [0.0, -11.045, 2.917], [-1.594, -8.284, 2.917], [-3.188, -5.522, 2.917], [1.594, -8.284, 2.917], [0.0, -5.522, 2.917], [-1.594, -2.761, 2.917], [0.0, 0.0, 2.917], [-0.002, -11.047, 4.895], [-1.589, -8.289, 4.883], [-3.19, -5.523, 4.885], [1.592, -8.289, 4.881], [0.002, -5.527, 4.885], [-1.597, -2.759, 4.883], [-0.008, 0.002, 4.88], [-1.6, -11.966, 5.508], [1.602, -6.452, 5.49], [-0.006, -3.683, 5.489], [0.005, -9.203, 5.511], [-1.594, -6.45, 5.489], [-3.197, -3.674, 5.485], [1.595, -11.964, 5.509], [-3.204, -3.668, 7.447], [1.606, -6.458, 7.455], [-1.604, -11.965, 7.48], [-1.595, -6.453, 7.466], [-0.011, -3.684, 7.467], [0.004, -9.196, 7.496], [1.598, -11.968, 7.493], [-1.61, -8.296, 8.085], [0.019, -5.541, 8.038], [-1.62, -2.775, 8.074], [-0.013, -11.049, 8.068], [-3.193, -5.501, 8.029], [1.604, -8.274, 8.138], [-1.586, -13.796, 8.123], [-3.172, -5.476, 9.973], [0.07, -5.564, 9.99], [1.6, -8.247, 10.094], [-1.646, -8.32, 10.084], [-4.779, -2.728, 10.071], [-1.674, -2.831, 10.066], [-0.022, -11.056, 10.046], [-1.632, -0.988, 10.885], [-0.057, -9.238, 10.927], [-0.017, -3.741, 10.826], [-1.654, -6.422, 10.845], [1.535, -6.497, 11.289], [-3.295, -3.742, 11.282], [-1.664, -12.014, 11.188], [-0.833, -5.066, 12.94], [-3.203, -6.467, 12.933], [-2.919, -1.449, 13.085], [-1.256, -9.857, 13.139], [1.134, -8.482, 13.17], [-0.538, -0.058, 13.108], [-1.665, -11.905, 14.861], [-3.048, -3.989, 14.146], [1.289, -6.003, 14.378], [0.729, -10.538, 14.889], [-1.081, -7.416, 14.341], [-0.666, -2.585, 13.972], [-2.563, -2.048, 16.027], [-0.197, -0.679, 16.024], [-3.334, -6.273, 15.701], [-1.484, -9.466, 16.124], [-0.927, -4.89, 15.705], [0.9, -8.09, 16.131], [-2.877, -4.299, 17.511], [-0.48, -2.928, 17.505], [1.092, -5.671, 17.521], [-1.608, -12.032, 17.503], [-1.31, -7.031, 17.511], [0.778, -10.639, 17.529], [-2.551, -2.083, 19.07], [-0.197, -0.719, 19.036], [-3.395, -6.198, 19.388], [-1.494, -9.489, 18.86], [-0.968, -4.806, 19.376], [0.898, -8.105, 18.871]]}, "structure_relaxed_in_r2scan": {"lattice_angstrom": [[-4.783, -2.761, 0.0], [3.188, -11.045, 0.0], [-3.084, 1.575, 36.62]], "species": ["Nb", "Nb", "Nb", "Nb", "Nb", "Nb", "Rh", "Rh", "Rh", "Rh", "Rh", "Rh", "Nb", "Nb", "Nb", "N", "Nb", "Nb", "Nb", "Ga", "N", "N", "N", "N", "N", "N", "N", "Ga", "Ga", "Ga", "Ga", "Ga", "Ga", "Ga", "N", "N", "N", "N", "N", "N", "N", "Ga", "Ga", "Ga", "Ga", "Ga", "Ga", "Ga", "N", "N", "N", "N", "N", "N", "N", "Ga", "Ga", "Ga", "Ga", "Ga", "Ga", "Ga", "N", "N", "N", "N", "N", "N", "N", "Ga", "Ga", "Ga", "Ga", "Ga", "Ga", "Ga", "N", "N", "N", "N", "N", "N", "N", "Ga", "Ga", "Ga", "Ga", "Ga", "Ga", "Ga", "N", "N", "N", "N", "N", "N", "N", "Ga", "Ga", "Ga", "Ga", "Ga", "Ga", "Ga", "N", "N", "N", "N", "N", "N", "N", "Ga", "Ga", "Ga", "Ga", "Ga", "Ga", "Ga", "N", "N", "N", "N", "N", "N", "N", "Ga", "Ga", "Ga", "Ga", "Ga", "Ga", "Ga", "N", "N", "N", "N", "N", "N", "N", "Nb", "Nb", "Nb", "Nb", "Nb", "Nb", "Nb", "Rh", "Rh", "Rh", "Rh", "Rh", "Rh", "Nb", "Nb", "Nb", "Nb", "Nb", "Nb", "Rh", "Rh", "Rh", "Rh", "Rh", "Rh", "Nb", "Nb", "Nb", "Nb", "Nb", "Nb", "Rh", "Rh", "Rh", "Rh", "Rh", "Rh"], "cartesian_positions_angstrom": [[-1.764, -2.457, -16.412], [1.922, -8.878, -16.174], [-4.142, -3.908, -16.443], [-0.489, -10.225, -16.092], [0.046, -5.602, -15.784], [-2.325, -7.02, -15.547], [-2.172, -4.498, -14.804], [1.701, -11.292, -14.956], [-0.684, -12.656, -14.917], [0.125, -3.142, -14.484], [-2.471, -9.452, -14.364], [0.029, -8.114, -14.323], [-0.093, -5.509, -12.886], [2.079, -8.794, -12.821], [0.067, -10.763, -12.88], [-0.65, -12.623, -12.869], [-1.981, -2.655, -12.709], [-0.128, -0.475, -12.748], [-2.965, -5.372, -12.597], [-1.726, -7.912, -12.599], [1.652, -8.329, -10.815], [0.007, -5.537, -10.773], [-1.621, -2.742, -10.68], [-1.569, -8.272, -10.641], [-0.023, -10.988, -10.698], [-0.036, -0.041, -10.616], [-3.187, -5.531, -10.566], [1.63, -6.472, -10.133], [-0.025, -3.702, -10.066], [0.026, -9.179, -10.071], [-1.558, -11.986, -10.042], [-1.563, -6.454, -10.018], [1.54, -11.921, -10.037], [-3.221, -3.677, -10.009], [1.592, -6.455, -8.149], [-0.009, -3.694, -8.106], [0.015, -9.199, -8.106], [-1.591, -11.963, -8.091], [-1.584, -6.443, -8.074], [1.58, -11.971, -8.073], [-3.19, -3.679, -8.062], [-3.192, -5.529, -7.465], [-1.594, -8.296, -7.482], [0.013, -5.531, -7.462], [1.597, -8.279, -7.464], [-0.001, -11.038, -7.452], [-1.594, -2.764, -7.447], [3.178, -11.045, -7.452], [-0.002, -11.042, -5.501], [-1.596, -8.29, -5.52], [-3.189, -5.528, -5.508], [1.594, -8.282, -5.51], [0.006, -5.527, -5.508], [-1.591, -2.765, -5.496], [-0.002, 0.001, -5.5], [-1.595, -11.965, -4.869], [1.598, -6.445, -4.869], [0.002, -3.686, -4.868], [-0.001, -9.202, -4.872], [-1.593, -6.448, -4.877], [-3.189, -3.685, -4.871], [1.593, -11.966, -4.868], [-1.594, -11.965, -2.917], [1.594, -6.443, -2.917], [0.0, -3.682, -2.917], [0.0, -9.204, -2.917], [-1.594, -6.443, -2.917], [-3.188, -3.682, -2.917], [1.594, -11.965, -2.917], [0.0, -11.045, -2.277], [-1.594, -8.284, -2.277], [-3.188, -5.522, -2.277], [1.594, -8.284, -2.277], [0.0, -5.522, -2.277], [-1.594, -2.761, -2.277], [0.0, 0.0, -2.277], [0.0, -11.045, -0.32], [-1.594, -8.284, -0.32], [-3.188, -5.522, -0.32], [1.594, -8.284, -0.32], [0.0, -5.522, -0.32], [-1.594, -2.761, -0.32], [0.0, 0.0, -0.32], [-1.594, -11.965, 0.32], [1.594, -6.443, 0.32], [0.0, -3.682, 0.32], [0.0, -9.204, 0.32], [-1.594, -6.443, 0.32], [-3.188, -3.682, 0.32], [1.594, -11.965, 0.32], [-1.594, -11.965, 2.277], [1.594, -6.443, 2.277], [0.0, -3.682, 2.277], [0.0, -9.204, 2.277], [-1.594, -6.443, 2.277], [-3.188, -3.682, 2.277], [1.594, -11.965, 2.277], [0.0, -11.045, 2.917], [-1.594, -8.284, 2.917], [-3.188, -5.522, 2.917], [1.594, -8.284, 2.917], [0.0, -5.522, 2.917], [-1.594, -2.761, 2.917], [0.0, 0.0, 2.917], [0.001, -11.04, 4.879], [-1.591, -8.286, 4.869], [-3.188, -5.519, 4.87], [1.594, -8.286, 4.869], [0.001, -5.523, 4.872], [-1.596, -2.752, 4.868], [-0.005, 0.007, 4.869], [-1.595, -11.96, 5.517], [1.6, -6.45, 5.498], [-0.006, -3.677, 5.496], [0.003, -9.199, 5.523], [-1.595, -6.448, 5.499], [-3.194, -3.67, 5.493], [1.596, -11.958, 5.518], [-3.199, -3.665, 7.439], [1.602, -6.456, 7.446], [-1.594, -11.957, 7.469], [-1.598, -6.452, 7.456], [-0.011, -3.676, 7.451], [0.002, -9.19, 7.486], [1.602, -11.96, 7.481], [-1.616, -8.297, 8.112], [0.017, -5.533, 8.048], [-1.618, -2.766, 8.093], [-0.003, -11.038, 8.102], [-3.192, -5.498, 8.048], [1.607, -8.275, 8.146], [-1.581, -13.79, 8.132], [-3.228, -5.477, 9.977], [0.019, -5.563, 9.977], [1.591, -8.286, 10.09], [-1.737, -8.348, 10.08], [-4.795, -2.742, 10.071], [-1.72, -2.829, 10.059], [-0.021, -11.033, 10.051], [-1.675, -1.014, 10.922], [-0.153, -9.194, 10.988], [-0.086, -3.752, 10.836], [-1.697, -6.47, 10.855], [1.371, -6.536, 11.321], [-3.371, -3.806, 11.293], [-1.716, -12.013, 11.142], [-0.836, -5.057, 12.935], [-3.223, -6.454, 12.933], [-2.923, -1.504, 13.08], [-1.212, -10.005, 13.125], [1.237, -8.608, 13.192], [-0.51, -0.077, 13.134], [-1.616, -11.98, 14.944], [-3.056, -3.991, 14.139], [1.355, -6.115, 14.264], [0.759, -10.594, 14.896], [-1.025, -7.499, 14.109], [-0.658, -2.605, 14.007], [-2.572, -2.062, 16.046], [-0.198, -0.686, 16.05], [-3.265, -6.374, 15.662], [-1.46, -9.51, 16.063], [-0.872, -4.998, 15.659], [0.928, -8.137, 16.09], [-2.854, -4.352, 17.439], [-0.451, -2.991, 17.399], [1.152, -5.761, 17.463], [-1.606, -12.052, 17.586], [-1.24, -7.13, 17.366], [0.778, -10.655, 17.54], [-2.542, -2.122, 19.034], [-0.175, -0.757, 18.989], [-3.398, -6.19, 19.337], [-1.48, -9.503, 18.839], [-0.974, -4.804, 19.319], [0.913, -8.134, 18.881]]}}, {"contact_face": "(001)", "contact_strains_percent": [-2.1, -3.1], "area_angstrom2": 61.6, "formula": "Ga57N65Nb31Rh24", "electron_barrier_eV": 0.99, "hole_barrier_eV": 2.16, "interface_energy_J_per_m2": 0.42, "rough_electron_barrier_at_the_opposite_face_eV": 0.51, "k_mesh": [6, 2, 1], "largest_force_eV_per_angstrom": 0.106, "relaxation_settled": true, "thickest_mixed_layer_angstrom": 0.9, "contact_atoms": 55, "contact_atoms_over_3.6_angstrom_from_the_semiconductors": 26, "structure_from_the_learned_potential": {"lattice_angstrom": [[0.0, 5.523, 0.0], [-11.159, -2.761, 0.0], [0.405, 1.447, 35.832]], "species": ["Rh", "Rh", "Rh", "Rh", "Rh", "Rh", "Rh", "Rh", "Ga", "Nb", "Nb", "Nb", "N", "Nb", "Nb", "Nb", "Nb", "N", "N", "N", "N", "N", "N", "N", "Ga", "Ga", "Ga", "Ga", "Ga", "Ga", "Ga", "N", "N", "N", "N", "N", "N", "N", "Ga", "Ga", "Ga", "Ga", "Ga", "Ga", "Ga", "N", "N", "N", "N", "N", "N", "N", "Ga", "Ga", "Ga", "Ga", "Ga", "Ga", "Ga", "N", "N", "N", "N", "N", "N", "N", "Ga", "Ga", "Ga", "Ga", "Ga", "Ga", "Ga", "N", "N", "N", "N", "N", "N", "N", "Ga", "Ga", "Ga", "Ga", "Ga", "Ga", "Ga", "N", "N", "N", "N", "N", "N", "N", "Ga", "Ga", "Ga", "Ga", "Ga", "Ga", "Ga", "N", "N", "N", "N", "N", "N", "N", "Ga", "Ga", "Ga", "Ga", "Ga", "Ga", "Ga", "N", "N", "N", "N", "Ga", "N", "N", "N", "Ga", "Ga", "Ga", "Ga", "Ga", "Ga", "N", "N", "N", "N", "N", "N", "N", "N", "Nb", "Nb", "Nb", "Nb", "Nb", "Nb", "Nb", "Nb", "Rh", "Rh", "Rh", "Rh", "Rh", "Rh", "Rh", "Rh", "Nb", "Nb", "Nb", "Nb", "Nb", "Nb", "Nb", "Nb", "Rh", "Rh", "Rh", "Rh", "Rh", "Rh", "Rh", "Rh", "Nb", "Nb", "Nb", "Nb", "Nb", "Nb", "Nb", "Nb"], "cartesian_positions_angstrom": [[-6.274, 1.446, -14.958], [-3.323, 1.442, -14.941], [-3.338, 4.085, -14.927], [-0.592, 4.194, -14.829], [-8.978, 1.407, -14.819], [-8.969, -1.355, -14.797], [-0.584, 1.428, -14.802], [-6.257, -1.45, -14.843], [-4.816, 0.042, -13.583], [-4.86, 2.65, -12.881], [-1.606, 2.834, -12.783], [-7.877, 2.762, -12.769], [-3.321, 3.884, -12.821], [-2.372, 0.155, -12.748], [-10.717, 2.77, -12.754], [-9.913, 0.032, -12.73], [-7.201, 0.032, -12.686], [-4.804, 2.74, -10.746], [-6.446, -0.021, -10.721], [-3.104, 0.045, -10.708], [-11.132, 2.761, -10.676], [-7.979, 2.753, -10.672], [-1.572, 2.78, -10.67], [-9.563, -0.014, -10.66], [-4.758, -0.903, -10.164], [-6.373, 1.824, -10.064], [-3.189, 1.861, -10.062], [-0.011, 1.828, -10.02], [-9.549, 1.82, -10.016], [-1.563, 4.605, -10.001], [-7.994, -0.958, -9.979], [-4.777, -0.911, -8.181], [-6.372, 1.838, -8.126], [-3.19, 1.854, -8.122], [0.001, 1.838, -8.091], [-9.562, 1.835, -8.087], [-1.585, 4.606, -8.081], [-7.971, -0.928, -8.069], [-4.781, 2.782, -7.482], [-3.199, 0.008, -7.475], [-6.355, -0.002, -7.469], [-1.6, 2.761, -7.445], [-7.96, 2.747, -7.438], [-11.154, 2.762, -7.432], [-9.568, -0.003, -7.43], [-9.564, -0.001, -5.499], [-6.37, -0.0, -5.525], [-7.967, 2.757, -5.505], [-3.192, 0.002, -5.527], [-4.783, 2.767, -5.532], [0.002, 0.0, -5.5], [-1.595, 2.76, -5.508], [-0.001, 1.842, -4.856], [-7.963, -0.92, -4.863], [-9.562, 1.841, -4.855], [-4.78, -0.92, -4.865], [-6.368, 1.84, -4.865], [-1.599, 4.604, -4.864], [-3.193, 1.842, -4.868], [0.0, 1.841, -2.917], [-7.971, -0.92, -2.917], [-9.565, 1.841, -2.917], [-4.783, -0.92, -2.917], [-6.377, 1.841, -2.917], [-1.594, 4.602, -2.917], [-3.188, 1.841, -2.917], [-9.565, 0.0, -2.277], [-6.377, 0.0, -2.277], [-7.971, 2.761, -2.277], [-3.188, 0.0, -2.277], [-4.783, 2.761, -2.277], [0.0, 0.0, -2.277], [-1.594, 2.761, -2.277], [-9.565, 0.0, -0.32], [-6.377, 0.0, -0.32], [-7.971, 2.761, -0.32], [-3.188, 0.0, -0.32], [-4.783, 2.761, -0.32], [0.0, 0.0, -0.32], [-1.594, 2.761, -0.32], [0.0, 1.841, 0.32], [-7.971, -0.92, 0.32], [-9.565, 1.841, 0.32], [-4.783, -0.92, 0.32], [-6.377, 1.841, 0.32], [-1.594, 4.602, 0.32], [-3.188, 1.841, 0.32], [0.0, 1.841, 2.277], [-7.971, -0.92, 2.277], [-9.565, 1.841, 2.277], [-4.783, -0.92, 2.277], [-6.377, 1.841, 2.277], [-1.594, 4.602, 2.277], [-3.188, 1.841, 2.277], [-9.565, 0.0, 2.917], [-6.377, 0.0, 2.917], [-7.971, 2.761, 2.917], [-3.188, 0.0, 2.917], [-4.783, 2.761, 2.917], [0.0, 0.0, 2.917], [-1.594, 2.761, 2.917], [-9.557, -0.005, 4.882], [-6.362, -0.007, 4.87], [-7.989, 2.754, 4.87], [-3.183, 0.01, 4.89], [-4.793, 2.756, 4.882], [-0.008, 0.01, 4.889], [-1.595, 2.757, 4.914], [0.02, 1.846, 5.52], [-7.951, -0.928, 5.48], [-9.581, 1.835, 5.494], [-4.769, -0.926, 5.494], [-6.4, 1.833, 5.48], [-1.595, 4.612, 5.502], [-3.211, 1.846, 5.52], [-6.454, 1.828, 7.431], [-7.902, -0.934, 7.431], [-4.738, -0.93, 7.453], [-9.617, 1.831, 7.453], [-1.598, 2.767, 8.028], [-1.598, 4.614, 7.49], [-11.109, -0.892, 7.538], [-3.246, 1.871, 7.538], [-9.431, 0.022, 8.121], [-4.925, 2.784, 8.121], [-6.309, 0.01, 8.075], [-8.047, 2.77, 8.075], [-3.184, 0.012, 8.148], [-0.012, 0.011, 8.149], [-5.831, 0.096, 10.004], [-8.519, 2.857, 10.004], [-5.691, 2.864, 10.023], [-8.659, 0.104, 10.022], [-0.16, 0.073, 10.107], [-3.029, 0.074, 10.106], [-0.179, 2.85, 10.766], [-3.011, 2.85, 10.764], [-7.175, -1.281, 10.918], [-7.175, 1.479, 10.921], [-4.476, 1.431, 11.026], [-9.874, -1.33, 11.023], [-4.473, 4.269, 11.038], [-9.875, 1.507, 11.045], [-1.595, 1.402, 11.043], [-1.595, 4.287, 11.072], [-5.775, 0.089, 13.058], [-0.184, 2.848, 13.058], [-3.0, 2.847, 13.057], [-8.567, 2.857, 13.059], [-5.82, 2.853, 13.087], [-8.522, 0.09, 13.087], [-0.209, 0.094, 13.108], [-2.973, 0.09, 13.108], [-9.952, 1.47, 15.039], [-1.588, 4.221, 15.056], [-4.389, 4.222, 15.045], [-7.178, -1.291, 15.073], [-9.963, -1.282, 15.04], [-1.596, 1.481, 15.048], [-4.391, 1.471, 15.033], [-7.173, 1.47, 15.062], [-8.583, 0.094, 17.014], [-0.178, 2.853, 17.014], [-2.988, 2.84, 17.024], [-5.778, 2.838, 17.017], [-8.583, 2.852, 17.017], [-0.179, 0.097, 17.005], [-2.993, 0.09, 17.004], [-5.778, 0.087, 17.022], [-9.946, 1.48, 19.043], [-1.55, 4.232, 18.938], [-4.389, 4.224, 18.926], [-7.225, -1.289, 18.963], [-9.976, -1.281, 19.045], [-1.57, 1.463, 18.972], [-4.386, 1.45, 19.009], [-7.2, 1.46, 18.985]]}, "structure_relaxed_in_r2scan": {"lattice_angstrom": [[0.0, 5.523, 0.0], [-11.159, -2.761, 0.0], [0.356, 1.428, 35.784]], "species": ["Rh", "Rh", "Rh", "Rh", "Rh", "Rh", "Rh", "Rh", "Ga", "Nb", "Nb", "Nb", "N", "Nb", "Nb", "Nb", "Nb", "N", "N", "N", "N", "N", "N", "N", "Ga", "Ga", "Ga", "Ga", "Ga", "Ga", "Ga", "N", "N", "N", "N", "N", "N", "N", "Ga", "Ga", "Ga", "Ga", "Ga", "Ga", "Ga", "N", "N", "N", "N", "N", "N", "N", "Ga", "Ga", "Ga", "Ga", "Ga", "Ga", "Ga", "N", "N", "N", "N", "N", "N", "N", "Ga", "Ga", "Ga", "Ga", "Ga", "Ga", "Ga", "N", "N", "N", "N", "N", "N", "N", "Ga", "Ga", "Ga", "Ga", "Ga", "Ga", "Ga", "N", "N", "N", "N", "N", "N", "N", "Ga", "Ga", "Ga", "Ga", "Ga", "Ga", "Ga", "N", "N", "N", "N", "N", "N", "N", "Ga", "Ga", "Ga", "Ga", "Ga", "Ga", "Ga", "N", "N", "N", "N", "Ga", "N", "N", "N", "Ga", "Ga", "Ga", "Ga", "Ga", "Ga", "N", "N", "N", "N", "N", "N", "N", "N", "Nb", "Nb", "Nb", "Nb", "Nb", "Nb", "Nb", "Nb", "Rh", "Rh", "Rh", "Rh", "Rh", "Rh", "Rh", "Rh", "Nb", "Nb", "Nb", "Nb", "Nb", "Nb", "Nb", "Nb", "Rh", "Rh", "Rh", "Rh", "Rh", "Rh", "Rh", "Rh", "Nb", "Nb", "Nb", "Nb", "Nb", "Nb", "Nb", "Nb"], "cartesian_positions_angstrom": [[-6.208, 1.428, -14.941], [-3.271, 1.453, -14.849], [-3.297, 4.118, -14.928], [-0.536, 4.226, -14.759], [-8.916, 1.432, -14.799], [-8.924, -1.33, -14.757], [-0.558, 1.46, -14.677], [-6.207, -1.43, -14.801], [-4.756, 0.014, -13.509], [-4.85, 2.621, -12.897], [-1.713, 2.919, -12.834], [-7.776, 2.755, -12.713], [-3.46, 4.018, -12.809], [-2.298, 0.135, -12.629], [-10.555, 2.79, -12.842], [-9.938, 0.071, -12.724], [-7.213, 0.082, -12.753], [-4.798, 2.739, -10.728], [-6.45, -0.018, -10.734], [-3.101, 0.036, -10.642], [-11.159, 2.769, -10.759], [-7.966, 2.764, -10.645], [-1.588, 2.759, -10.704], [-9.59, -0.015, -10.658], [-4.777, -0.907, -10.156], [-6.361, 1.816, -10.068], [-3.201, 1.87, -10.05], [-0.026, 1.818, -10.04], [-9.563, 1.832, -10.053], [-1.552, 4.577, -9.996], [-7.994, -0.935, -9.997], [-4.786, -0.915, -8.158], [-6.378, 1.836, -8.104], [-3.193, 1.854, -8.093], [-0.009, 1.832, -8.09], [-9.574, 1.838, -8.096], [-1.582, 4.596, -8.068], [-7.98, -0.925, -8.065], [-4.79, 2.777, -7.477], [-3.202, 0.002, -7.482], [-6.366, -0.003, -7.469], [-1.601, 2.753, -7.441], [-7.97, 2.748, -7.456], [-11.155, 2.76, -7.436], [-9.576, -0.001, -7.449], [-9.57, -0.0, -5.502], [-6.375, -0.002, -5.514], [-7.973, 2.757, -5.506], [-3.193, -0.001, -5.522], [-4.787, 2.766, -5.518], [-0.0, 0.0, -5.495], [-1.597, 2.759, -5.498], [-0.002, 1.841, -4.86], [-7.969, -0.922, -4.871], [-9.565, 1.839, -4.862], [-4.783, -0.921, -4.869], [-6.375, 1.839, -4.871], [-1.601, 4.603, -4.868], [-3.196, 1.839, -4.872], [0.0, 1.841, -2.917], [-7.971, -0.92, -2.917], [-9.565, 1.841, -2.917], [-4.783, -0.92, -2.917], [-6.377, 1.841, -2.917], [-1.594, 4.602, -2.917], [-3.188, 1.841, -2.917], [-9.565, 0.0, -2.277], [-6.377, 0.0, -2.277], [-7.971, 2.761, -2.277], [-3.188, 0.0, -2.277], [-4.783, 2.761, -2.277], [0.0, 0.0, -2.277], [-1.594, 2.761, -2.277], [-9.565, 0.0, -0.32], [-6.377, 0.0, -0.32], [-7.971, 2.761, -0.32], [-3.188, 0.0, -0.32], [-4.783, 2.761, -0.32], [0.0, 0.0, -0.32], [-1.594, 2.761, -0.32], [0.0, 1.841, 0.32], [-7.971, -0.92, 0.32], [-9.565, 1.841, 0.32], [-4.783, -0.92, 0.32], [-6.377, 1.841, 0.32], [-1.594, 4.602, 0.32], [-3.188, 1.841, 0.32], [0.0, 1.841, 2.277], [-7.971, -0.92, 2.277], [-9.565, 1.841, 2.277], [-4.783, -0.92, 2.277], [-6.377, 1.841, 2.277], [-1.594, 4.602, 2.277], [-3.188, 1.841, 2.277], [-9.565, 0.0, 2.917], [-6.377, 0.0, 2.917], [-7.971, 2.761, 2.917], [-3.188, 0.0, 2.917], [-4.783, 2.761, 2.917], [0.0, 0.0, 2.917], [-1.594, 2.761, 2.917], [-9.559, -0.004, 4.867], [-6.364, -0.004, 4.855], [-7.983, 2.757, 4.855], [-3.182, 0.01, 4.874], [-4.789, 2.758, 4.868], [-0.008, 0.01, 4.874], [-1.595, 2.758, 4.884], [0.007, 1.851, 5.539], [-7.953, -0.925, 5.483], [-9.58, 1.839, 5.494], [-4.768, -0.922, 5.496], [-6.394, 1.836, 5.484], [-1.595, 4.599, 5.524], [-3.196, 1.851, 5.54], [-6.448, 1.827, 7.422], [-7.898, -0.933, 7.421], [-4.752, -0.926, 7.444], [-9.597, 1.834, 7.44], [-1.596, 2.76, 8.242], [-1.595, 4.607, 7.476], [-11.106, -0.892, 7.509], [-3.244, 1.869, 7.51], [-9.448, 0.012, 8.083], [-4.901, 2.774, 8.089], [-6.319, 0.009, 8.085], [-8.028, 2.77, 8.08], [-3.178, 0.014, 8.108], [-0.011, 0.014, 8.104], [-5.887, 0.089, 9.999], [-8.456, 2.846, 9.99], [-5.615, 2.854, 9.994], [-8.73, 0.091, 9.989], [-0.12, 0.062, 10.069], [-3.069, 0.064, 10.074], [-0.162, 2.847, 10.987], [-3.026, 2.848, 10.999], [-7.176, -1.296, 10.988], [-7.17, 1.468, 11.001], [-4.504, 1.424, 11.02], [-9.847, -1.338, 11.002], [-4.498, 4.264, 11.037], [-9.843, 1.5, 11.029], [-1.596, 1.421, 10.99], [-1.592, 4.283, 11.042], [-5.743, 0.078, 13.067], [-0.182, 2.839, 13.098], [-3.002, 2.839, 13.109], [-8.604, 2.849, 13.052], [-5.823, 2.844, 13.068], [-8.525, 0.077, 13.053], [-0.229, 0.091, 13.07], [-2.954, 0.082, 13.091], [-9.985, 1.457, 15.011], [-1.576, 4.214, 15.032], [-4.366, 4.208, 15.028], [-7.191, -1.306, 15.053], [-9.962, -1.29, 15.021], [-1.563, 1.475, 15.033], [-4.378, 1.463, 14.995], [-7.211, 1.458, 15.034], [-8.583, 0.087, 17.006], [-0.178, 2.85, 17.014], [-2.985, 2.825, 16.996], [-5.782, 2.819, 16.971], [-8.579, 2.84, 17.013], [-0.184, 0.095, 17.022], [-2.992, 0.084, 16.986], [-5.78, 0.072, 16.982], [-9.979, 1.501, 19.047], [-1.575, 4.214, 18.929], [-4.378, 4.218, 18.919], [-7.192, -1.316, 18.927], [-9.955, -1.259, 19.024], [-1.554, 1.458, 18.987], [-4.371, 1.444, 19.01], [-7.207, 1.431, 18.959]]}}, {"contact_face": "(100)", "contact_strains_percent": [3.5, -3.1], "area_angstrom2": 44.0, "formula": "Ga40N45Nb22Rh16", "electron_barrier_eV": 0.49, "hole_barrier_eV": 2.66, "interface_energy_J_per_m2": 0.61, "rough_electron_barrier_at_the_opposite_face_eV": 0.34, "k_mesh": [6, 4, 1], "largest_force_eV_per_angstrom": 0.068, "relaxation_settled": true, "thickest_mixed_layer_angstrom": 0.0, "contact_atoms": 38, "contact_atoms_over_3.6_angstrom_from_the_semiconductors": 24, "structure_from_the_learned_potential": {"lattice_angstrom": [[0.0, 5.523, 0.0], [-7.971, -2.761, 0.0], [-1.577, 1.783, 36.001]], "species": ["Nb", "Nb", "Nb", "Nb", "Rh", "Rh", "Rh", "Rh", "Nb", "Nb", "Nb", "Nb", "Nb", "N", "N", "N", "N", "N", "Ga", "Ga", "Ga", "Ga", "Ga", "N", "N", "N", "N", "N", "Ga", "Ga", "Ga", "Ga", "Ga", "N", "N", "N", "N", "N", "Ga", "Ga", "Ga", "Ga", "Ga", "N", "N", "N", "N", "N", "Ga", "Ga", "Ga", "Ga", "Ga", "N", "N", "N", "N", "N", "Ga", "Ga", "Ga", "Ga", "Ga", "N", "N", "N", "N", "N", "Ga", "Ga", "Ga", "Ga", "Ga", "N", "N", "N", "N", "N", "Ga", "Ga", "Ga", "Ga", "Ga", "N", "N", "N", "Ga", "N", "Ga", "Ga", "Ga", "Ga", "N", "N", "N", "N", "N", "Nb", "Nb", "Nb", "N", "Nb", "Nb", "Rh", "Rh", "Rh", "Rh", "Nb", "Nb", "Nb", "Nb", "Rh", "Rh", "Rh", "Rh", "Nb", "Nb", "Nb", "Nb", "Rh", "Rh", "Rh", "Rh"], "cartesian_positions_angstrom": [[-0.849, 0.001, -16.034], [-0.728, 2.763, -16.03], [-4.771, 2.764, -15.858], [-4.773, 0.002, -15.585], [-2.652, 4.1, -14.53], [-2.649, 1.432, -14.517], [-6.894, -1.425, -14.543], [-6.895, 1.433, -14.519], [-4.777, 2.791, -12.859], [-1.124, 2.781, -12.838], [-0.446, 0.026, -12.837], [-6.088, -0.026, -12.597], [-3.482, -0.017, -12.6], [-0.011, -0.001, -10.762], [-4.777, 2.765, -10.753], [-1.572, 2.761, -10.763], [-6.383, -0.003, -10.579], [-3.171, -0.004, -10.586], [-6.385, 1.868, -10.064], [-3.168, 1.867, -10.066], [-0.014, 1.818, -10.039], [-1.57, 4.579, -10.04], [-4.777, -0.942, -9.996], [-6.374, 1.856, -8.125], [-0.01, 1.833, -8.109], [-3.184, 1.855, -8.127], [-1.578, 4.594, -8.11], [-4.779, -0.928, -8.081], [-3.176, 0.007, -7.463], [-6.382, 0.007, -7.464], [-1.594, 2.761, -7.444], [-7.966, -2.762, -7.444], [-4.779, 2.756, -7.442], [-6.378, 0.002, -5.521], [-3.185, 0.003, -5.521], [-4.781, 2.758, -5.51], [0.002, -0.0, -5.51], [-1.594, 2.762, -5.51], [0.003, 1.843, -4.86], [-4.781, -0.918, -4.866], [-6.375, 1.84, -4.858], [-1.594, 4.604, -4.86], [-3.186, 1.84, -4.858], [0.0, 1.841, -2.917], [-4.783, -0.92, -2.917], [-6.377, 1.841, -2.917], [-1.594, 4.602, -2.917], [-3.188, 1.841, -2.917], [-6.377, 0.0, -2.277], [-3.188, 0.0, -2.277], [-4.783, 2.761, -2.277], [0.0, 0.0, -2.277], [-1.594, 2.761, -2.277], [-6.377, 0.0, -0.32], [-3.188, 0.0, -0.32], [-4.783, 2.761, -0.32], [0.0, 0.0, -0.32], [-1.594, 2.761, -0.32], [0.0, 1.841, 0.32], [-4.783, -0.92, 0.32], [-6.377, 1.841, 0.32], [-1.594, 4.602, 0.32], [-3.188, 1.841, 0.32], [0.0, 1.841, 2.277], [-4.783, -0.92, 2.277], [-6.377, 1.841, 2.277], [-1.594, 4.602, 2.277], [-3.188, 1.841, 2.277], [-6.377, 0.0, 2.917], [-3.188, 0.0, 2.917], [-4.783, 2.761, 2.917], [0.0, 0.0, 2.917], [-1.594, 2.761, 2.917], [-6.378, -0.001, 4.885], [-3.192, -0.003, 4.886], [-4.783, 2.764, 4.885], [-0.002, 0.002, 4.885], [-1.592, 2.758, 4.885], [0.002, 1.841, 5.507], [-4.786, -0.92, 5.504], [-6.378, 1.842, 5.491], [-1.594, 4.601, 5.494], [-3.189, 1.84, 5.493], [-1.593, 4.599, 7.462], [-6.382, 1.842, 7.457], [-4.79, -0.919, 7.488], [0.005, -0.012, 8.086], [-3.193, 1.838, 7.462], [-4.796, 2.75, 8.078], [-3.179, -0.001, 8.068], [-1.607, 2.763, 8.072], [-6.379, 0.025, 8.092], [0.003, 1.842, 7.491], [-3.155, -0.021, 10.044], [-4.778, 2.727, 10.027], [-6.375, 0.102, 10.085], [-1.627, 2.745, 10.051], [-7.95, -0.857, 10.897], [-3.278, 1.886, 11.007], [-4.79, -0.858, 10.898], [-7.99, -2.794, 10.035], [-6.375, 1.958, 11.368], [-1.504, 4.646, 11.042], [-4.264, 0.493, 13.056], [-4.223, 3.243, 13.058], [-8.478, -2.281, 13.072], [-8.439, 0.492, 13.066], [-2.337, 1.866, 14.493], [-6.35, -0.919, 14.039], [-2.404, 4.627, 14.492], [-6.349, 1.853, 14.256], [-4.434, 3.206, 15.845], [-8.27, -2.317, 15.847], [-4.434, 0.434, 15.842], [-8.267, 0.434, 15.84], [-6.353, -0.96, 17.165], [-2.367, 1.796, 17.251], [-6.35, 1.802, 17.288], [-2.365, 4.557, 17.255], [-4.455, 3.167, 18.693], [-8.243, -2.355, 18.695], [-4.457, 0.418, 18.687], [-8.241, 0.419, 18.684]]}, "structure_relaxed_in_r2scan": {"lattice_angstrom": [[0.0, 5.523, 0.0], [-7.971, -2.761, 0.0], [-1.585, 1.783, 35.882]], "species": ["Nb", "Nb", "Nb", "Nb", "Rh", "Rh", "Rh", "Rh", "Nb", "Nb", "Nb", "Nb", "Nb", "N", "N", "N", "N", "N", "Ga", "Ga", "Ga", "Ga", "Ga", "N", "N", "N", "N", "N", "Ga", "Ga", "Ga", "Ga", "Ga", "N", "N", "N", "N", "N", "Ga", "Ga", "Ga", "Ga", "Ga", "N", "N", "N", "N", "N", "Ga", "Ga", "Ga", "Ga", "Ga", "N", "N", "N", "N", "N", "Ga", "Ga", "Ga", "Ga", "Ga", "N", "N", "N", "N", "N", "Ga", "Ga", "Ga", "Ga", "Ga", "N", "N", "N", "N", "N", "Ga", "Ga", "Ga", "Ga", "Ga", "N", "N", "N", "Ga", "N", "Ga", "Ga", "Ga", "Ga", "N", "N", "N", "N", "N", "Nb", "Nb", "Nb", "N", "Nb", "Nb", "Rh", "Rh", "Rh", "Rh", "Nb", "Nb", "Nb", "Nb", "Rh", "Rh", "Rh", "Rh", "Nb", "Nb", "Nb", "Nb", "Rh", "Rh", "Rh", "Rh"], "cartesian_positions_angstrom": [[-0.85, 0.023, -15.957], [-0.736, 2.789, -15.953], [-4.782, 2.791, -15.88], [-4.778, 0.03, -15.638], [-2.732, 4.11, -14.485], [-2.718, 1.462, -14.469], [-6.849, -1.415, -14.495], [-6.819, 1.459, -14.46], [-4.778, 2.754, -12.944], [-1.092, 2.785, -12.869], [-0.498, 0.017, -12.873], [-6.103, -0.026, -12.579], [-3.459, 0.007, -12.578], [-0.019, -0.007, -10.775], [-4.78, 2.761, -10.749], [-1.571, 2.755, -10.774], [-6.384, -0.008, -10.561], [-3.176, -0.008, -10.56], [-6.383, 1.869, -10.076], [-3.178, 1.87, -10.073], [-0.025, 1.807, -10.055], [-1.564, 4.57, -10.055], [-4.78, -0.962, -10.003], [-6.378, 1.857, -8.113], [-0.013, 1.832, -8.098], [-3.186, 1.857, -8.111], [-1.579, 4.593, -8.099], [-4.782, -0.927, -8.064], [-3.178, 0.006, -7.475], [-6.385, 0.007, -7.475], [-1.594, 2.761, -7.449], [-7.968, -2.762, -7.45], [-4.782, 2.756, -7.446], [-6.379, 0.003, -5.518], [-3.185, 0.003, -5.517], [-4.782, 2.758, -5.501], [0.001, 0.0, -5.503], [-1.594, 2.762, -5.503], [0.002, 1.843, -4.867], [-4.782, -0.917, -4.875], [-6.377, 1.839, -4.865], [-1.595, 4.604, -4.867], [-3.187, 1.839, -4.865], [0.0, 1.841, -2.917], [-4.783, -0.92, -2.917], [-6.377, 1.841, -2.917], [-1.594, 4.602, -2.917], [-3.188, 1.841, -2.917], [-6.377, 0.0, -2.277], [-3.188, 0.0, -2.277], [-4.783, 2.761, -2.277], [0.0, 0.0, -2.277], [-1.594, 2.761, -2.277], [-6.377, 0.0, -0.32], [-3.188, 0.0, -0.32], [-4.783, 2.761, -0.32], [0.0, 0.0, -0.32], [-1.594, 2.761, -0.32], [0.0, 1.841, 0.32], [-4.783, -0.92, 0.32], [-6.377, 1.841, 0.32], [-1.594, 4.602, 0.32], [-3.188, 1.841, 0.32], [0.0, 1.841, 2.277], [-4.783, -0.92, 2.277], [-6.377, 1.841, 2.277], [-1.594, 4.602, 2.277], [-3.188, 1.841, 2.277], [-6.377, 0.0, 2.917], [-3.188, 0.0, 2.917], [-4.783, 2.761, 2.917], [0.0, 0.0, 2.917], [-1.594, 2.761, 2.917], [-6.376, -0.004, 4.874], [-3.19, -0.006, 4.871], [-4.781, 2.761, 4.871], [0.001, -0.0, 4.872], [-1.59, 2.755, 4.871], [0.004, 1.839, 5.517], [-4.784, -0.924, 5.517], [-6.376, 1.838, 5.502], [-1.592, 4.597, 5.5], [-3.187, 1.836, 5.5], [-1.588, 4.592, 7.45], [-6.375, 1.84, 7.452], [-4.784, -0.925, 7.482], [0.007, -0.017, 8.098], [-3.188, 1.83, 7.45], [-4.784, 2.741, 8.1], [-3.172, -0.006, 8.09], [-1.606, 2.756, 8.092], [-6.373, 0.023, 8.116], [0.007, 1.839, 7.482], [-3.15, 0.008, 10.039], [-4.754, 2.731, 10.035], [-6.362, 0.15, 10.083], [-1.621, 2.77, 10.044], [-7.919, -0.811, 10.922], [-3.252, 1.924, 11.036], [-4.8, -0.82, 10.916], [-7.982, -2.777, 10.033], [-6.368, 2.053, 11.376], [-1.486, 4.693, 11.053], [-4.325, 0.49, 13.039], [-4.264, 3.234, 13.058], [-8.462, -2.286, 13.059], [-8.416, 0.484, 13.047], [-2.393, 1.843, 14.445], [-6.353, -0.925, 14.078], [-2.375, 4.605, 14.453], [-6.371, 1.856, 14.228], [-4.418, 3.223, 15.808], [-8.32, -2.304, 15.81], [-4.414, 0.452, 15.802], [-8.317, 0.443, 15.799], [-6.366, -0.928, 17.123], [-2.381, 1.831, 17.221], [-6.367, 1.835, 17.194], [-2.38, 4.592, 17.223], [-4.418, 3.202, 18.619], [-8.316, -2.324, 18.622], [-4.422, 0.449, 18.613], [-8.306, 0.446, 18.61]]}}, {"contact_face": "(110)", "contact_strains_percent": [0.2, -5.6], "area_angstrom2": 44.0, "formula": "Ga41N46Nb21Rh19", "electron_barrier_eV": 0.98, "hole_barrier_eV": 2.18, "interface_energy_J_per_m2": 0.75, "rough_electron_barrier_at_the_opposite_face_eV": 1.05, "k_mesh": [6, 4, 1], "largest_force_eV_per_angstrom": 0.101, "relaxation_settled": true, "thickest_mixed_layer_angstrom": 0.4, "contact_atoms": 40, "contact_atoms_over_3.6_angstrom_from_the_semiconductors": 20, "structure_from_the_learned_potential": {"lattice_angstrom": [[0.0, 5.523, 0.0], [-7.971, -2.761, 0.0], [-2.154, -3.037, 37.224]], "species": ["Rh", "Nb", "Rh", "Nb", "Rh", "Nb", "N", "N", "Nb", "Rh", "Nb", "Rh", "Nb", "N", "N", "N", "N", "N", "Ga", "Ga", "Ga", "Ga", "Ga", "N", "N", "N", "N", "N", "Ga", "Ga", "Ga", "Ga", "Ga", "N", "N", "N", "N", "N", "Ga", "Ga", "Ga", "Ga", "Ga", "N", "N", "N", "N", "N", "Ga", "Ga", "Ga", "Ga", "Ga", "N", "N", "N", "N", "N", "Ga", "Ga", "Ga", "Ga", "Ga", "N", "N", "N", "N", "N", "Ga", "Ga", "Ga", "Ga", "Ga", "N", "N", "N", "N", "N", "Ga", "Ga", "Ga", "Ga", "Ga", "N", "N", "N", "N", "N", "Ga", "Ga", "Ga", "Ga", "Ga", "N", "N", "N", "N", "Nb", "Nb", "Nb", "Rh", "Ga", "Rh", "Rh", "Nb", "Rh", "Nb", "Nb", "Rh", "Nb", "Nb", "Nb", "Rh", "Rh", "Rh", "Nb", "Nb", "Nb", "Rh", "Rh", "Rh", "Nb", "Nb", "Nb", "Rh", "Rh", "Rh"], "cartesian_positions_angstrom": [[-1.964, 3.147, -15.476], [-7.253, 0.61, -15.082], [-6.713, -2.116, -15.146], [-1.578, 0.418, -15.018], [-4.598, 1.389, -14.98], [-4.218, -1.226, -14.969], [-7.85, 0.693, -13.038], [-1.42, 0.877, -13.008], [-1.808, 2.762, -12.927], [-3.509, 0.158, -12.806], [-7.694, 2.623, -12.714], [-5.093, 2.889, -12.742], [-5.958, -0.216, -12.628], [-1.613, 2.786, -10.771], [-7.939, 2.758, -10.666], [-6.343, -0.021, -10.645], [-3.194, -0.008, -10.677], [-4.776, 2.765, -10.647], [-3.19, 1.826, -10.086], [-1.614, 4.612, -10.076], [-0.03, 1.862, -10.064], [-6.332, 1.846, -10.005], [-4.718, -0.95, -9.994], [-0.006, 1.847, -8.123], [-1.593, 4.603, -8.124], [-3.183, 1.843, -8.12], [-6.371, 1.837, -8.08], [-4.777, -0.923, -8.064], [-0.004, 0.003, -7.467], [-1.599, 2.768, -7.466], [-3.178, 0.009, -7.454], [-6.38, -0.007, -7.45], [-4.769, 2.754, -7.441], [-6.379, -0.003, -5.507], [-3.183, 0.002, -5.509], [-4.779, 2.757, -5.5], [-0.001, 0.003, -5.52], [-1.592, 2.763, -5.519], [-0.001, 1.841, -4.866], [-4.779, -0.92, -4.867], [-6.378, 1.841, -4.867], [-1.591, 4.602, -4.866], [-3.183, 1.842, -4.863], [0.0, 1.841, -2.917], [-4.783, -0.92, -2.917], [-6.377, 1.841, -2.917], [-1.594, 4.602, -2.917], [-3.188, 1.841, -2.917], [-6.377, 0.0, -2.277], [-3.188, 0.0, -2.277], [-4.783, 2.761, -2.277], [0.0, 0.0, -2.277], [-1.594, 2.761, -2.277], [-6.377, 0.0, -0.32], [-3.188, 0.0, -0.32], [-4.783, 2.761, -0.32], [0.0, 0.0, -0.32], [-1.594, 2.761, -0.32], [0.0, 1.841, 0.32], [-4.783, -0.92, 0.32], [-6.377, 1.841, 0.32], [-1.594, 4.602, 0.32], [-3.188, 1.841, 0.32], [0.0, 1.841, 2.277], [-4.783, -0.92, 2.277], [-6.377, 1.841, 2.277], [-1.594, 4.602, 2.277], [-3.188, 1.841, 2.277], [-6.377, 0.0, 2.917], [-3.188, 0.0, 2.917], [-4.783, 2.761, 2.917], [0.0, 0.0, 2.917], [-1.594, 2.761, 2.917], [-6.384, 0.005, 4.882], [-3.186, -0.008, 4.874], [-4.787, 2.754, 4.877], [-0.003, 0.005, 4.878], [-1.588, 2.766, 4.884], [0.0, 1.838, 5.518], [-4.788, -0.922, 5.485], [-6.389, 1.847, 5.509], [-1.587, 4.609, 5.511], [-3.183, 1.834, 5.484], [-4.804, -0.934, 7.437], [-3.174, 1.813, 7.435], [-1.582, 4.619, 7.485], [-6.397, 1.856, 7.484], [-0.004, 1.852, 7.494], [-0.001, 0.024, 8.205], [-4.769, 2.734, 8.036], [-3.206, -0.035, 8.071], [-1.613, 2.779, 8.064], [-6.372, 0.02, 8.079], [-4.537, 2.69, 9.956], [-3.415, -0.114, 10.004], [-1.702, 2.818, 10.027], [-6.324, 0.026, 10.046], [-3.039, 1.602, 10.919], [-4.989, -1.183, 10.935], [-0.067, 2.742, 11.097], [-5.811, 1.672, 11.361], [-7.994, -2.719, 10.885], [-2.297, 4.425, 11.467], [-4.061, 0.042, 13.352], [-3.866, 2.765, 13.337], [-6.508, -1.815, 13.169], [-1.283, 0.539, 13.31], [-6.624, 0.844, 13.549], [-1.192, 3.174, 13.556], [-8.008, 2.131, 15.596], [-5.151, -1.445, 15.454], [-2.564, 1.56, 15.545], [-7.728, -0.767, 15.601], [-5.302, 1.344, 15.686], [-2.624, -1.149, 15.577], [-6.653, 0.407, 17.734], [-3.781, 2.613, 17.748], [-1.289, 0.485, 17.741], [-6.42, -2.303, 17.709], [-4.058, -0.169, 17.804], [-1.249, 3.255, 17.704], [-5.282, -1.466, 20.047], [-2.548, 1.554, 19.949], [-7.978, 2.09, 19.897], [-5.36, 1.437, 19.75], [-2.543, -1.28, 19.938], [-7.786, -0.753, 19.844]]}, "structure_relaxed_in_r2scan": {"lattice_angstrom": [[0.0, 5.523, 0.0], [-7.971, -2.761, 0.0], [-2.107, -2.968, 37.147]], "species": ["Rh", "Nb", "Rh", "Nb", "Rh", "Nb", "N", "N", "Nb", "Rh", "Nb", "Rh", "Nb", "N", "N", "N", "N", "N", "Ga", "Ga", "Ga", "Ga", "Ga", "N", "N", "N", "N", "N", "Ga", "Ga", "Ga", "Ga", "Ga", "N", "N", "N", "N", "N", "Ga", "Ga", "Ga", "Ga", "Ga", "N", "N", "N", "N", "N", "Ga", "Ga", "Ga", "Ga", "Ga", "N", "N", "N", "N", "N", "Ga", "Ga", "Ga", "Ga", "Ga", "N", "N", "N", "N", "N", "Ga", "Ga", "Ga", "Ga", "Ga", "N", "N", "N", "N", "N", "Ga", "Ga", "Ga", "Ga", "Ga", "N", "N", "N", "N", "N", "Ga", "Ga", "Ga", "Ga", "Ga", "N", "N", "N", "N", "Nb", "Nb", "Nb", "Rh", "Ga", "Rh", "Rh", "Nb", "Rh", "Nb", "Nb", "Rh", "Nb", "Nb", "Nb", "Rh", "Rh", "Rh", "Nb", "Nb", "Nb", "Rh", "Rh", "Rh", "Nb", "Nb", "Nb", "Rh", "Rh", "Rh"], "cartesian_positions_angstrom": [[-1.983, 3.198, -15.459], [-7.254, 0.599, -15.149], [-6.723, -2.11, -15.186], [-1.582, 0.402, -15.011], [-4.559, 1.43, -14.93], [-4.224, -1.259, -14.963], [-7.816, 0.692, -13.069], [-1.435, 0.895, -13.019], [-1.813, 2.75, -12.922], [-3.523, 0.158, -12.819], [-7.706, 2.624, -12.765], [-5.123, 2.882, -12.752], [-5.987, -0.238, -12.638], [-1.606, 2.792, -10.776], [-7.945, 2.757, -10.696], [-6.339, -0.024, -10.657], [-3.204, -0.005, -10.67], [-4.785, 2.773, -10.645], [-3.203, 1.83, -10.096], [-1.618, 4.62, -10.085], [-0.027, 1.854, -10.072], [-6.339, 1.85, -10.023], [-4.72, -0.952, -9.985], [-0.006, 1.845, -8.121], [-1.589, 4.604, -8.119], [-3.182, 1.846, -8.114], [-6.376, 1.834, -8.078], [-4.779, -0.922, -8.047], [-0.003, 0.001, -7.468], [-1.598, 2.768, -7.469], [-3.176, 0.01, -7.458], [-6.382, -0.006, -7.45], [-4.773, 2.753, -7.446], [-6.381, -0.002, -5.502], [-3.183, 0.002, -5.506], [-4.78, 2.757, -5.498], [-0.0, 0.003, -5.514], [-1.592, 2.764, -5.515], [-0.003, 1.841, -4.867], [-4.78, -0.92, -4.871], [-6.378, 1.841, -4.868], [-1.592, 4.603, -4.869], [-3.184, 1.841, -4.866], [0.0, 1.841, -2.917], [-4.783, -0.92, -2.917], [-6.377, 1.841, -2.917], [-1.594, 4.602, -2.917], [-3.188, 1.841, -2.917], [-6.377, 0.0, -2.277], [-3.188, 0.0, -2.277], [-4.783, 2.761, -2.277], [0.0, 0.0, -2.277], [-1.594, 2.761, -2.277], [-6.377, 0.0, -0.32], [-3.188, 0.0, -0.32], [-4.783, 2.761, -0.32], [0.0, 0.0, -0.32], [-1.594, 2.761, -0.32], [0.0, 1.841, 0.32], [-4.783, -0.92, 0.32], [-6.377, 1.841, 0.32], [-1.594, 4.602, 0.32], [-3.188, 1.841, 0.32], [0.0, 1.841, 2.277], [-4.783, -0.92, 2.277], [-6.377, 1.841, 2.277], [-1.594, 4.602, 2.277], [-3.188, 1.841, 2.277], [-6.377, 0.0, 2.917], [-3.188, 0.0, 2.917], [-4.783, 2.761, 2.917], [0.0, 0.0, 2.917], [-1.594, 2.761, 2.917], [-6.385, 0.004, 4.876], [-3.187, -0.008, 4.87], [-4.789, 2.756, 4.873], [-0.004, 0.006, 4.875], [-1.591, 2.766, 4.876], [-0.003, 1.838, 5.524], [-4.79, -0.921, 5.494], [-6.391, 1.845, 5.515], [-1.588, 4.607, 5.52], [-3.184, 1.834, 5.488], [-4.801, -0.931, 7.443], [-3.175, 1.819, 7.432], [-1.585, 4.614, 7.487], [-6.398, 1.853, 7.482], [-0.006, 1.852, 7.489], [-0.005, 0.026, 8.228], [-4.772, 2.732, 8.042], [-3.199, -0.024, 8.082], [-1.611, 2.774, 8.086], [-6.379, 0.017, 8.09], [-4.529, 2.68, 9.952], [-3.419, -0.083, 10.003], [-1.684, 2.777, 10.039], [-6.331, 0.027, 10.054], [-3.043, 1.613, 10.987], [-4.958, -1.186, 10.89], [-0.066, 2.706, 11.118], [-5.832, 1.678, 11.351], [-7.995, -2.732, 10.866], [-2.298, 4.448, 11.469], [-4.078, 0.052, 13.365], [-3.89, 2.818, 13.374], [-6.52, -1.799, 13.156], [-1.274, 0.406, 13.383], [-6.595, 0.906, 13.556], [-1.174, 3.058, 13.504], [-8.014, 2.018, 15.611], [-5.176, -1.391, 15.443], [-2.57, 1.544, 15.55], [-7.746, -0.844, 15.595], [-5.278, 1.459, 15.685], [-2.639, -1.176, 15.563], [-6.63, 0.376, 17.696], [-3.767, 2.718, 17.71], [-1.282, 0.431, 17.68], [-6.432, -2.325, 17.691], [-4.061, -0.05, 17.752], [-1.211, 3.209, 17.687], [-5.268, -1.459, 20.042], [-2.51, 1.625, 19.845], [-7.993, 2.009, 19.791], [-5.36, 1.502, 19.69], [-2.59, -1.198, 19.877], [-7.775, -0.836, 19.803]]}}], "notes_on_the_results": {"notes": ["in cell 2 one or more of the contact's atoms have at least four N neighbours, as in their nitride, which the mixed layer's thickness can miss; the barrier is that of this reacted interface", "in cells 1, 2, 3 and 4 the two interfaces together hold much more N than the semiconductor's formula gives, as the search could add and remove atoms; a real contact with less N to draw on could have another barrier", "the search could add or remove atoms at the chemical potentials given, as if from a reservoir, and the interface energy includes what that gained; had the two crystals been their only source, with pure elements left over, the same cells would give 1.50 J/m², or less if those elements reacted in turn"]}, "run_times": ["structure search with the learned potential PET-MAD, 6 runs (74 to 177 atoms): 522 to 835 s each on 16 vCPUs (AMD EPYC, Intel Xeon).", "r²SCAN relaxation in our DFT code, 4 runs (123 to 177 atoms): 162 to 1,642 s each on 16 vCPUs (AMD EPYC, Intel Xeon).", "r²SCAN single point in our DFT code (176 atoms): 1,159 s on 16 vCPUs (AMD EPYC).", "r²SCAN single point in our DFT code, 3 runs (123 to 177 atoms): 153 to 209 s each on 16 vCPUs (AMD EPYC)."]}